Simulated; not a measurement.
{"formula": "Pr3Si2S8Br", "space_group": "C2/c", "property": "orbital make-up of the electronic states", "method": {"name": "r²SCAN, with Löwdin's projections of the states", "program": "our DFT code", "known_error": "In our tests on 61 crystals, our DFT code and VASP agreed within 0.05 eV on a centre and 1 point on a share nine times in ten, but another choice of orbitals often changes a share by 10 to 60% of itself, and typically moves a centre by 0.1 eV, or by 0.3 for an early metal's d and 0.7 for a metal's p."}, "notes": ["Our DFT code projects the states on free atoms' orbitals, made orthogonal by Löwdin's method, and our own script averages over energy, so counts and shares are approximate.", "A shell's centre is the mean energy of the middle 80% of its filled states, over all its element's atoms, and its marks are the means around their 10% and 90% points. Its count includes its share of the bonds, so a formally empty shell has one too.", "Energies are from the valence-band top, and states are counted down to −17 eV. A shell may have gaps between its marks, so its centre is a mean and needn't be a level. Weight in a distant band can pull a mark far out, and the centre too.", "The shares of the highest filled and the lowest empty state are means over any states that are degenerate with them. Those within 0.3 eV can differ, since a flatter band nearby can outweigh that state.", "The rest of the states lies in shells that aren't named, such as most elements' outer s, or in no orbital, as between the atoms. Most metals' empty p shells aren't projected on, so their neighbours' counts and shares take in part of that weight.", "The d shell of Pr is wide enough to take in part of the neighbours' states, so its weight in the filled states can be too high.", "These states are calculated without spin–orbit coupling, which would split Br 4p.", "The remaining notes are on the crystal's structure and ground state.", "Pr is calculated as trivalent, with its 4f electrons held in the core, so their moment and levels are left out. Its PAW file is pslibrary's, regenerated with an added f projector that was set by agreement with VASP.", "The gap in r²SCAN is usually too narrow, but the 4f levels that are left out, above all Pr's and Tb's, can really lie inside a wide gap, and make the real one narrower still."], "values": {"filled_shells": {"Pr 5d": {"electrons_per_atom": 1.7, "centre_eV": null, "lower_mark_eV": null, "upper_mark_eV": -0.6}, "Si 3p": {"electrons_per_atom": 2.2, "centre_eV": null, "lower_mark_eV": null, "upper_mark_eV": -2.6}, "S 3p": {"electrons_per_atom": 4.7, "centre_eV": -2.03, "lower_mark_eV": null, "upper_mark_eV": -0.4}, "Br 4p": {"electrons_per_atom": 5.5, "centre_eV": -1.52, "lower_mark_eV": -2.7, "upper_mark_eV": -0.6}}, "shares_within_0.3_eV_of_the_valence_band_top_percent": {"S 3p": 86, "Br 4p": 6, "Pr 5d": 5, "the rest": 3}, "shares_within_0.3_eV_of_the_conduction_band_bottom_percent": {"Pr 5d": 66, "S 3p": 8, "Si 3p": 4, "Br 4p": 1, "the rest": 21}, "shares_of_the_highest_filled_state_percent": {"S 3p": 85, "Br 4p": 9, "Pr 5d": 3, "the rest": 3}, "shares_of_the_lowest_empty_state_percent": {"Pr 5d": 68, "S 3p": 6, "Si 3p": 5, "the rest": 21}}, "structure": {"cell": {"a": 15.831, "b": 7.786, "c": 11.005, "beta": 97.21}, "sites": [["Pr", "4e", 0, 0.1073, 0.25], ["Pr", "8f", 0.1952, 0.379, 0.6844], ["Si", "8f", 0.1602, 0.034, 0.0305], ["S", "8f", 0.0668, 0.1546, 0.5495], ["S", "8f", 0.1459, 0.2467, 0.1448], ["S", "8f", 0.1487, 0.0946, 0.842], ["S", "8f", 0.2169, 0.4287, 0.4155], ["Br", "4e", 0, 0.5047, 0.25]], "relaxed_in": "r²SCAN", "starting_structure": "a measured one from the Crystallography Open Database"}, "ground_state": {"method": "r²SCAN", "program": "our DFT code", "energy_above_hull_meV_per_atom": 0, "magnetic_order_without_4f_moments": "none"}, "notes_on_the_results": {"notes": ["Part of Pr 5d lies far down, among the s bands, which pull its lower mark down to −10.8 eV, and can pull its centre too, which comes out at −2.90 eV, so neither is given as a value.", "Part of Si 3p lies far down, among the s bands, which pull its lower mark down to −12.1 eV, and can pull its centre too, which comes out at −6.64 eV, so neither is given as a value.", "Part of S 3p lies far down, among the s bands, which pull its lower mark down to −4.6 eV, so that isn't given as a value."]}, "run_times": {"this_property": ["Our DFT code, r²SCAN single point with density of states (28 atoms, 48 k-points, 320-point k-mesh for the density of states): 72 s on 16 vCPUs (AMD EPYC)."]}}